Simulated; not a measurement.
{"formula": "Ca3AgP", "space_group": "Pnma", "property": "Bader charges", "method": {"name": "r²SCAN+rVV10, with Bader's analysis of the density", "program": "our DFT code", "known_error": "In our tests on over 100 crystals, our DFT code's and VASP's mean charges of an element differed by 0.01 e in the median, and by about 0.3 e at most, in perchlorates, where our DFT code's match a calculation with all the electrons."}, "notes": ["Sites are numbered by element in the order of the structure's list, and are given only where an element's atoms differ by 0.05 e or more.", "A Bader charge is not an oxidation state: in a salt it's usually smaller, and in an alloy it also counts how the atoms share the space.", "Our own script averages the atoms' charges, and gives any maximum of the density on a bond between two like atoms of a non-metal or metalloid to those atoms.", "Electrons between the atoms, as in an electride, count as an atom's unless the density has a maximum there."], "structure": {"cell": {"a": 7.532, "b": 4.385, "c": 16.579}, "sites": [["Ca", "4c", 0.0131, 0.25, 0.0988], ["Ca", "4c", 0.171, 0.25, 0.7136], ["Ca", "4c", 0.368, 0.25, 0.9439], ["Ag", "4c", 0.1304, 0.25, 0.3008], ["P", "4c", 0.2636, 0.25, 0.5409]], "relaxed_in": "r²SCAN+rVV10", "starting_structure": "a calculated one from the Open Quantum Materials Database"}, "values": {"mean_charges_e": {"Ca": 1.35, "Ag": -1.88, "P": -2.16}, "charges_of_unlike_sites_e": {"Ca1": 1.37, "Ca2": 1.31, "Ca3": 1.36}, "mean_basin_volumes_Å3": {"Ca": 16.1, "Ag": 47.0, "P": 41.6}}, "ground_state": {"method": "r²SCAN+rVV10", "program": "our DFT code", "energy_above_hull_meV_per_atom": 71, "magnetic_order": "none"}, "run_times": {"this_property": ["Our DFT code, r²SCAN+rVV10 single point with Bader charges (20 atoms, 160 k-points): 44 s on 16 vCPUs (Intel Xeon)."]}}